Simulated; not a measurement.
{"step": "Al(CH3CH(CH2)CH3)3* + Ni(tmeda)Cl2* → Al(CH3CH(CH2)CH3)3Cl* + Ni(tmeda)Cl*", "abbreviations": {"CH3CH(CH2)CH3": "isobutyl, C4H9", "tmeda": "tetramethylethylenediamine, C6H16N2"}, "face": "NiAl(100)", "about": "Part of a network of reactions for the thermal atomic layer deposition of NiAl on itself. The slab was cut from the crystal at rev-vdW-DF2's lattice (a = 2.881 Å), and is 8.6 Å thick, with its lowest 57% of atoms held and Al outermost. In rev-vdW-DF2 its surface energy is 26% above that of the lowest face that was tried, (110), at chemical potentials midway between those of the film's equilibria with its two neighbouring solids. In rev-vdW-DF2's tests of this slab with Cl, CO and an adatom, a finer k-mesh than the energies' moved an energy of adsorption by up to 0.02 eV (1.4%), a wider cell (where the site was the same) by 0.007 eV (0.4%), and more held layers by 0.03 eV (1.9%), where the percentages are of those energies' mean size.", "method": "Plane-wave PAW DFT in our DFT code. rev-vdW-DF2 made the structures and vibrations, from starts that learned potentials proposed, and r²SCAN+rVV10, optB88-vdW and RPBE are single points on those structures. optB88-vdW is close kin to rev-vdW-DF2, so their agreement shows little, and RPBE has no dispersion, so it binds large fragments too weakly. A star marks what is adsorbed. Each fragment is alone in its cell on a clean face, where a film that grows is crowded and rough. Energies are electronic, with no zero-point energy unless they say so. The slab is Al72Ni54, with its lowest 72 atoms held, in a cell of 1.49 nm² by 30 Å, with a dipole correction. Its k-mesh is 2×2 shifted for structures and 3×3 shifted for energies, which are extrapolated from a Gaussian smearing of 0.2 eV. Each energy had a search for lower electronic states. rev-vdW-DF2's also tested for a magnet, and the other methods have spin only where it found one. Wavenumbers are with the slab held still, so by the reduced mass the stretch of a bond to one of its atoms is too low, by up to about half where that atom is much the lighter. Reactants and products are each at their lowest found, and apart, from runs that aren't among those timed here. For a metal complex that any cycle doses, a whole silane, H2, O2, O3 and N2O, that is only among the forms in which it lands from the gas. Atoms count as bonded within 1.22 times the sum of their covalent radii plus 0.1 Å, and hollows of different stacking aren't told apart.", "search": "The learned potential PET-MAD began 36 scans and 80 guesses with the bonds half made, and refined the lowest, which it also tried at 24 other places. Another learned potential climbed from 32 copies of the lowest tops. DFT tried 3 of the lowest paths, and a lower one may exist. Moves between sites and conformers are taken to be faster than the step. One calculator jumped between all these structures, which is the likely cause of any warning on its trajectory's energy.", "known_errors": ["Against 15 barriers of small molecules on Ru, Rh, Ir and NiAl, derived from measurements (three are those of functionals that match molecular beams, one of them RPBE), the mean absolute error was 0.41 eV (46% of the mean size) in rev-vdW-DF2, 0.50 (55%) in r²SCAN+rVV10, 0.35 (39%) in optB88-vdW and 0.16 (18%) in RPBE. On average rev-vdW-DF2 put the 7 from the gas 0.56 eV (77%) too low, the 5 splittings on the surface 0.29 eV (31%) too low and the 3 recombinations 0.28 eV (22%) too high. In rev-vdW-DF2, 29 differences between them of over 0.2 eV (0.87 on average) were 58% off, and 86% had the right sign. So rev-vdW-DF2 missed our pass mark (0.2 eV and 25%, with differences under 50% off and 85% right in sign). RPBE met it. Trends between faces are barely tested. No measured case had a halogen, a precursor or a large ligand, or was on Mo or a silicide.", "In all 26 whole reactions that were checked against tabulated enthalpies (of metal halides, carbonyls and RuO₄), all four methods put the way from the gaseous precursor to the film too far uphill, by a mean 1.6 to 1.9 eV a molecule (47% to 57% of the mean size). Their spread doesn't show this error, and how it's shared among the steps is unknown.", "A random 162 steps were searched again on PET-MAD alone, about three times as hard and from another seed. In rev-vdW-DF2 its top was over 0.1 eV lower (about 14% of a typical barrier) in 24, and that much higher in 11. Only 10 of the lower ones were converged saddles that lead to the products, and those were at most 0.5 eV lower.", "As a test of the program alone, VASP made r²SCAN+rVV10 single points on the same structures for 1099 steps of smaller fragments without spin. Its barriers differed from our DFT code's by a mean 0.004 eV (0.6% of their mean size), and by at most 0.03."], "outcome": "On the lowest proposed path DFT couldn't converge this step's saddle, so the barrier is only an estimate, which may be too high or too low. The top is no stationary point: DFT relaxed it with its reacting coordinates held where PET-MAD's path was highest, and with springs on any other bond within the adsorbate that was about to part. ", "reaction_energy_eV": {"rev-vdW-DF2": 0.0, "r²SCAN+rVV10": 0.02, "optB88-vdW": -0.03, "RPBE": -0.34, "range": "0.36 eV, of values near zero (0.05 eV without RPBE)", "signs": "too near zero to tell"}, "in_rev-vdW-DF2": {"apart": {"Al(CH3CH(CH2)CH3)3*": "Al to 2 Al; C to 1 Al", "Ni(tmeda)Cl2*": "Ni to 4 Al; N to 1 Al; Cl to 1 Al (×2)", "Al(CH3CH(CH2)CH3)3Cl*": "C to 1 Al; Cl to 1 Al", "Ni(tmeda)Cl*": "Ni to 4 Al and 1 Ni; N to 1 Al; Cl to 1 Al"}, "at_the_top": {"bonds_to_the_slab_Å": {"Al1–Al(s)": [2.83], "Ni41–Al(s)": [2.33, 2.44, 2.48, 2.59], "Ni41–Ni(s)": [2.77], "Cl66–Al(s)": [2.3, 2.73], "Cl67–Al(s)": [2.26]}, "own_bonds_Å": {"Al1–C2": 2.01, "C2–C5": 1.54, "C5–C7": 1.53, "C5–C11": 1.53, "Al1–C15": 2.1, "C15–C18": 1.56, "C18–C20": 1.53, "C18–C24": 1.53, "Al1–C28": 2.01, "C28–C31": 1.54, "C31–C33": 1.53, "C31–C37": 1.52, "Ni41–N46": 2.11, "C42–N46": 1.48, "N46–C47": 1.48, "N46–C51": 1.49, "C51–C54": 1.53, "C54–N57": 1.46, "N57–C58": 1.46, "N57–C62": 1.46, "Ni41–Cl67": 2.46}, "bader_charge_e": -2.82, "bader_charges_e": {"Al1": 2.05, "C2": -0.64, "C5": 0.09, "C7": 0.02, "C11": 0.01, "C15": -0.72, "C18": 0.07, "C20": 0.03, "C24": 0.02, "C28": -0.63, "C31": 0.08, "C33": 0.01, "C37": 0.01, "Ni41": -0.93, "C42": 0.28, "N46": -0.93, "C47": 0.29, "C51": 0.29, "C54": 0.34, "N57": -0.95, "C58": 0.34, "C62": 0.34, "Cl66": -0.87, "Cl67": -0.78}, "work_function_eV": {"clean": 4.24, "with_it": 3.51}, "d_band_centre_of_the_bonded_atoms_when_clean_eV": -1.97, "largest_move_of_a_slab_atom_Å": 0.18}}, "run_times": ["a search for a fragment's poses with the learned potential PET-MAD (166 atoms): 2,077 s on 16 vCPUs (AMD EPYC).", "a search for a step's saddles with the learned potential PET-MAD (193 atoms): 9,057 s on 16 vCPUs (Intel Xeon).", "rev-vdW-DF2 search for a saddle and its ends in our DFT code, with the learned potential PET-MAD choosing the steps (193 atoms): 5,333 s on 16 vCPUs (AMD EPYC).", "rev-vdW-DF2 relaxation of a slab in our DFT code (126 atoms): 69 s on 16 vCPUs (Intel Xeon).", "rev-vdW-DF2 single point on a slab in our DFT code, with a search for lower electronic states, 3 runs (126 to 193 atoms): 56 to 1,153 s each on 16 vCPUs (Intel Xeon).", "r²SCAN+rVV10 single point on a slab in our DFT code, with a search for lower electronic states, 2 runs (126 to 193 atoms): 351 to 794 s each on 16 vCPUs (AMD EPYC, Intel Xeon).", "optB88-vdW single point on a slab in our DFT code, with a search for lower electronic states, 2 runs (126 to 193 atoms): 100 to 435 s each on 16 vCPUs (AMD EPYC, Intel Xeon).", "RPBE single point on a slab in our DFT code, with a search for lower electronic states, 2 runs (126 to 193 atoms): 76 to 233 s each on 16 vCPUs (AMD EPYC, Intel Xeon).", "searches for saddles and their ends with a learned potential, and not DFT (193 atoms): 42 s on one shared H100.", "rev-vdW-DF2 force constants of an adsorbate by finite differences in our DFT code, 12 runs (193 atoms): 757 to 2,290 s each on 16 vCPUs (AMD EPYC, Intel Xeon)."]}